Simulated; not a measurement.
{"formula": "K2MnP4O12", "space_group": "Cc", "property": "magnetic ground state among collinear orders", "method": {"name": "r²SCAN+U (U = 1.7 eV on Mn)", "program": "dft", "known_error": "On oxides and halides with a U in our tests, it told rightly whether a magnet has a net moment or is an antiferromagnet in 158 of 184, missed measured ordered moments by 0.3 μB on average, and gave an order to 10 of 11 that really have none. Its competing phases and elements may have used any of our builds. Put on one zero, their energies agreed within 0.13 meV per atom in nine of ten, but about one magnetic run in fifty ended in another state."}, "notes": ["The moments are spins alone, and a site's is that within a sphere whose radius is about 0.4 of its atom's shortest bond.", "In our tests on oxides of divalent Mn or Ni, the gap in r²SCAN with a U was mostly too narrow, by up to 1.8 eV."], "caution": "Some of these results are doubtful; see the notes after them.", "values": {"magnetic_order": "antiferromagnetic", "kind_of_order_is_decided_in_this_method": false, "net_moment_μB_per_formula_unit": 0.0, "site_moments_μB": {"Mn": [4.25, -4.25]}, "list_of_orders": [{"order": "the ground state's order (spins opposed in all of the Mn–Mn pairs at 5.56 Å and all at 6.50 Å)", "energy_meV_per_magnetic_atom": -0.4}, {"order": "spins opposed in all of the Mn–Mn pairs at 5.56 Å and none at 6.50 Å", "energy_meV_per_magnetic_atom": -0.4}, {"order": "spins opposed in all of the Mn–Mn pairs at 5.56 Å and half at 6.50 Å", "energy_meV_per_magnetic_atom": -0.4}, {"order": "spins opposed in half of the Mn–Mn pairs at 5.56 Å and none at 6.50 Å", "energy_meV_per_magnetic_atom": -0.2}, {"order": "parallel spins", "energy_meV_per_magnetic_atom": 0}]}, "structure": {"cell": {"a": 11.227, "b": 12.761, "c": 7.685, "beta": 102.9}, "sites": [["K", "4a", 0, 0.1241, 0], ["K", "4a", 0.2029, 0.3643, 0.8328], ["Mn", "4a", 0.3702, 0.1572, 0.1675], ["P", "4a", 0.0367, 0.1594, 0.4885], ["P", "4a", 0.1866, 0.3128, 0.3382], ["P", "4a", 0.2595, 0.0747, 0.7514], ["P", "4a", 0.4808, 0.0784, 0.6015], ["O", "4a", 0.0088, 0.2344, 0.6233], ["O", "4a", 0.0879, 0.221, 0.337], ["O", "4a", 0.0993, 0.4099, 0.2624], ["O", "4a", 0.1512, 0.089, 0.5793], ["O", "4a", 0.2382, 0.1428, 0.8995], ["O", "4a", 0.2556, 0.2845, 0.1989], ["O", "4a", 0.2559, 0.34, 0.519], ["O", "4a", 0.2711, 0.0408, 0.2762], ["O", "4a", 0.374, 0.1234, 0.6874], ["O", "4a", 0.4424, 0.4139, 0.8919], ["O", "4a", 0.4699, 0.0367, 0.0719], ["O", "4a", 0.4918, 0.1506, 0.4528]], "relaxed_in": "r²SCAN+U (U = 1.7 eV on Mn)", "starting_structure": "a guess, made by putting other elements into another crystal's structure, and relaxing or resizing it with learned potentials"}, "ground_state": {"method": "r²SCAN+U", "program": "dft", "energy_above_hull_meV_per_atom": 0}, "notes_on_the_results": {"notes": ["By their coarse meshes of k-points, the list's energies can be several meV off.", "The lowest orders that were compared lie within 1 meV per magnetic atom of each other, so in this method the crystal would order only below about 10 K, if at all, unless other pairs of spins couple more strongly.", "The magnetic order is undecided, since the lowest states are too close to rank with confidence. One of them has a net moment of 5.0 μB per formula unit, and the values are for another. Spins are opposed in all of the Mn–Mn pairs at 5.56 Å and in all at 6.50 Å. The spins form alternating (001) layers, 3.7 Å apart.", "This is the lowest state found from nine collinear starts. The list's distances and energies, per Mn, are from rougher runs with fewer k-points, on the structure relaxed from parallel spins. With the full k-points, and relaxed only where that promised a gain, this state lies 0.4 meV per Mn below parallel spins. Relaxing this order promised next to no gain, so its structure is the one to which the parallel start relaxed. The gap depends on the order: in r²SCAN+U and on the same k-points, another state, with a net moment of 5.0 μB per formula unit, has a gap that is 0.09 eV narrower. The list leaves out further states, from −0.2 up."]}}